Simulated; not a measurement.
{"step": "Mo(CH3C(CH2)(CH3)N)* → Mo* + CH3C(CH2)(CH3)N*", "face": "tetragonal MoSi₂(110)", "about": "Part of a network of reactions for the thermal atomic layer deposition of MoSi2 on itself. The slab was cut from the crystal at rev-vdW-DF2's lattice (a = 3.215, c = 7.867 Å), and is 6.8 Å thick, with its lowest 50% of atoms held and Mo and Si outermost. In rev-vdW-DF2 its surface energy is 8% above that of the lowest face that was tried, (112), at chemical potentials midway between those of the film's equilibria with its two neighbouring solids. In rev-vdW-DF2's tests of this slab with Cl, CO and an adatom, a finer k-mesh than the energies' moved an energy of adsorption by up to 0.005 eV (0.2%), a wider cell (where the site was the same) by 0.007 eV (0.3%), and more held layers by 0.04 eV (2.1%), where the percentages are of those energies' mean size. The film is taken to be this form of the crystal, though it may grow in another, or be amorphous.", "method": "Plane-wave PAW DFT in our DFT code. rev-vdW-DF2 made the structures and vibrations, from starts that learned potentials proposed, and r²SCAN+rVV10, optB88-vdW and RPBE are single points on those structures. optB88-vdW is close kin to rev-vdW-DF2, so their agreement shows little, and RPBE has no dispersion, so it binds large fragments too weakly. A star marks what is adsorbed. Each fragment is alone in its cell on a clean face, where a film that grows is crowded and rough. Energies are electronic, with no zero-point energy unless they say so. The slab is Mo28Si56, with its lowest 42 atoms held, in a cell of 1.25 nm² by 25 Å, with a dipole correction. Its k-mesh is 2×2 shifted for structures and 3×3 for energies, which are extrapolated from a Gaussian smearing of 0.2 eV. Each energy had a search for lower electronic states. rev-vdW-DF2's also tested for a magnet, and the other methods have spin only where it found one. Wavenumbers are with the slab held still, so by the reduced mass the stretch of a bond to one of its atoms is too low, by up to about half where that atom is much the lighter. Reactants and products are each at their lowest found, and apart, from runs that aren't among those timed here. Atoms count as bonded within 1.22 times the sum of their covalent radii plus 0.1 Å, and hollows of different stacking aren't told apart.", "search": "The learned potential PET-MAD began 18 scans and 40 guesses with the bonds half made, and refined the lowest, which it also tried at 24 other places. Another learned potential climbed from 32 copies of the lowest tops. DFT tried 3 of the lowest paths, and a lower one may exist. Moves between sites and conformers are taken to be faster than the step. One calculator jumped between all these structures, which is the likely cause of any warning on its trajectory's energy.", "known_errors": ["Against 15 barriers of small molecules on Ru, Rh, Ir and NiAl, derived from measurements (three are those of functionals that match molecular beams, one of them RPBE), the mean absolute error was 0.41 eV (46% of the mean size) in rev-vdW-DF2, 0.50 (55%) in r²SCAN+rVV10, 0.35 (39%) in optB88-vdW and 0.16 (18%) in RPBE. On average rev-vdW-DF2 put the 7 from the gas 0.56 eV (77%) too low, the 5 splittings on the surface 0.29 eV (31%) too low and the 3 recombinations 0.28 eV (22%) too high. In rev-vdW-DF2, 29 differences between them of over 0.2 eV (0.87 on average) were 58% off, and 86% had the right sign. So rev-vdW-DF2 missed our pass mark (0.2 eV and 25%, with differences under 50% off and 85% right in sign). RPBE met it. Trends between faces are barely tested. No measured case had a halogen, a precursor or a large ligand, or was on Mo or a silicide.", "In all 26 whole reactions that were checked against tabulated enthalpies (of metal halides, carbonyls and RuO₄), all four methods put the way from the gaseous precursor to the film too far uphill, by a mean 1.6 to 1.9 eV a molecule (47% to 57% of the mean size). Their spread doesn't show this error, and how it's shared among the steps is unknown.", "A random 162 steps were searched again on PET-MAD alone, about three times as hard and from another seed. In rev-vdW-DF2 its top was over 0.1 eV lower (about 14% of a typical barrier) in 24, and that much higher in 11. Only 10 of the lower ones were converged saddles that lead to the products, and those were at most 0.5 eV lower.", "As a test of the program alone, VASP made r²SCAN+rVV10 single points on the same structures for 1099 steps of smaller fragments without spin. Its barriers differed from our DFT code's by a mean 0.004 eV (0.6% of their mean size), and by at most 0.03."], "outcome": "The top is a saddle that was converged on DFT's forces, with a negative curvature along its mode. DFT relaxations from its two sides gave the structures before and after it. Those could stop at 0.05 eV/Å, so either may be a shelf and no true minimum.", "top_above_the_reactants_eV": {"rev-vdW-DF2": 1.05, "r²SCAN+rVV10": 1.08, "optB88-vdW": 1.03, "RPBE": 0.93, "range": "0.15 eV, 15% of their mean size (0.05 eV without RPBE)"}, "reaction_energy_eV": {"rev-vdW-DF2": 0.15, "r²SCAN+rVV10": 0.18, "optB88-vdW": 0.08, "RPBE": 0.02, "range": "0.16 eV, 149% of their mean size (0.10 eV without RPBE)", "signs": "too near zero to tell"}, "rates": {"about": "By transition-state theory, at kT/h over the highest in free energy of the top and the two sides, with no tunnelling, diffusion or count of equivalent paths. Where two fragments meet, a constant is per site, and is to be multiplied by both coverages. The adsorbate's atoms vibrate harmonically on a rigid slab, with imaginary modes and those under 50 cm⁻¹ raised to that, which understates the entropy of what is loosely bound.", "°C": [200, 300, 400], "forward": {"rev-vdW-DF2_zero_point_change_to_the_top_eV": -0.03, "rev-vdW-DF2_prefactor_over_the_top_at_300_°C_per_s": "5.5e+12", "log10_rate_constant_per_s": {"rev-vdW-DF2": [1.8, 3.8, 5.1], "r²SCAN+rVV10": [1.4, 3.4, 4.8], "optB88-vdW": [2.0, 3.9, 5.2], "RPBE": [3.0, 4.8, 6.0], "range": [1.6, 1.4, 1.2], "range_without_RPBE": [0.6, 0.5, 0.4]}}, "backward": {"rev-vdW-DF2_zero_point_change_to_the_top_eV": -0.03, "rev-vdW-DF2_prefactor_over_the_top_at_300_°C_per_s": "1.4e+12", "log10_rate_constant_per_s": {"rev-vdW-DF2": [2.8, 4.5, 5.6], "r²SCAN+rVV10": [2.8, 4.4, 5.6], "optB88-vdW": [2.3, 4.0, 5.2], "RPBE": [2.7, 4.4, 5.5], "range": [0.5, 0.5, 0.4], "range_without_RPBE": [0.5, 0.5, 0.4]}}}, "in_rev-vdW-DF2": {"apart": {"Mo(CH3C(CH2)(CH3)N)*": "Mo to 2 Mo and 3 Si; C to 1 Mo and 1 Si; H to 1 Mo; N to 1 Mo and 1 Si", "Mo*": "Mo to 2 Mo and 2 Si", "CH3C(CH2)(CH3)N*": "C to 1 Mo; N to 1 Mo and 2 Si"}, "along_the_path": {"before": {"eV_against_the_top_on_the_structures_mesh": -1.03, "parting_Mo1–N14_Å": 2.02, "bonded": "Mo to 2 Mo and 3 Si; C to 1 Mo and 1 Si; H to 1 Mo; N to 1 Mo and 1 Si"}, "top": {"eV_against_the_top_on_the_structures_mesh": 0.0, "parting_Mo1–N14_Å": 3.57, "bonded": "Mo to 1 Mo and 3 Si; C to 1 Mo and 1 Si; H to 1 Mo; N to 1 Mo and 1 Si"}, "after": {"eV_against_the_top_on_the_structures_mesh": -0.4, "parting_Mo1–N14_Å": 4.6, "bonded": "Mo to 2 Mo and 2 Si; C to 1 Mo and 1 Si; H to 1 Mo; N to 1 Mo and 1 Si"}}, "at_the_top": {"bonds_to_the_slab_Å": {"Mo1–Si(s)": [2.34, 2.56, 3.11], "Mo1–Mo(s)": [2.34], "C2–Si(s)": [1.97], "C2–Mo(s)": [2.62], "H3–Mo(s)": [2.05], "N14–Si(s)": [1.79], "N14–Mo(s)": [2.12]}, "own_bonds_Å": {"C2–H3": 1.16, "C2–C5": 1.54, "C5–C6": 1.53, "C5–C10": 1.53, "C5–N14": 1.47}, "bader_charge_e": -1.81, "bader_charges_e": {"Mo1": -0.01, "C2": -0.63, "C5": 0.36, "C6": 0.02, "C10": 0.01, "N14": -1.47}, "work_function_eV": {"clean": 4.45, "with_it": 3.89}, "d_band_centre_of_the_bonded_atoms_when_clean_eV": -0.11, "moment_of_the_cell_μB": 0.5, "largest_move_of_a_slab_atom_Å": 0.27, "wavenumbers_cm-1": "46 96 124 143 167 217 228 241 258 273 334 385 445 509 579 588 667 788 879 903 939 975 1020 1103 1152 1187 1210 1334 1354 1374 1417 1423 1436 1440 2379 2917 2932 2945 2985 2996 2997 3008", "structure_Å": "Mo1 0.00 0.00 1.74; C2 -5.48 -1.12 1.87; H3 -5.08 -2.20 1.89; H4 -6.41 -1.19 2.45; C5 -4.37 -0.26 2.53; C6 -3.50 -1.09 3.48; H7 -2.71 -0.45 3.91; H8 -3.02 -1.92 2.94; H9 -4.10 -1.50 4.31; C10 -5.00 0.92 3.28; H11 -5.67 1.50 2.63; H12 -5.58 0.56 4.15; H13 -4.20 1.59 3.65; N14 -3.54 0.22 1.41; Si(s) 1.18 0.89 -0.08; Si(s) -1.47 1.22 0.03; Si(s) 1.91 -1.81 0.09; Mo(s) -0.66 -1.30 -0.10; Si(s) -5.93 -0.33 0.12; Mo(s) -5.00 -2.81 -0.07; Si(s) -3.16 -0.89 0.06; Mo(s) -4.08 1.67 -0.04"}}, "doubts": ["Some of these results are doubtful; see the notes after them."], "notes_on_the_results": {"doubts": ["On a rigid slab the saddle has no imaginary mode, so its lowest one is left out of the rates."]}, "run_times": ["a search for a fragment's poses with the learned potential PET-MAD (98 atoms): 654 s on 16 vCPUs (AMD EPYC).", "a search for a step's saddles with the learned potential PET-MAD (98 atoms): 1,323 s on 16 vCPUs (Intel Xeon).", "rev-vdW-DF2 search for a saddle and its ends in our DFT code, with the learned potential PET-MAD choosing the steps, 2 runs (98 atoms): 851 to 1,788 s each on 16 vCPUs (AMD EPYC, Intel Xeon).", "rev-vdW-DF2 relaxation of a slab in our DFT code (84 atoms): 23 s on 16 vCPUs (AMD EPYC).", "rev-vdW-DF2 single point on a slab in our DFT code, with a search for lower electronic states, 3 runs (84 to 98 atoms): 23 to 595 s each on 16 vCPUs (AMD EPYC, Intel Xeon).", "r²SCAN+rVV10 single point on a slab in our DFT code, with a search for lower electronic states, 2 runs (84 to 98 atoms): 89 to 1,189 s each on 16 vCPUs (AMD EPYC, Intel Xeon).", "optB88-vdW single point on a slab in our DFT code, with a search for lower electronic states, 2 runs (84 to 98 atoms): 34 to 492 s each on 16 vCPUs (AMD EPYC, Intel Xeon).", "RPBE single point on a slab in our DFT code, with a search for lower electronic states, 2 runs (84 to 98 atoms): 37 to 199 s each on 16 vCPUs (AMD EPYC).", "searches for saddles and their ends with a learned potential, and not DFT (98 atoms): 23 s on one shared H100.", "rev-vdW-DF2 force constants of an adsorbate by finite differences in our DFT code, 3 runs (98 atoms): 354 to 1,304 s each on 16 vCPUs (AMD EPYC, Intel Xeon)."]}